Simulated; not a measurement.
{"formula": "VMo2S4", "space_group": "C2/c", "property": "band gap", "method": {"name": "HSE06, without phonons or spin–orbit coupling", "program": "dft", "known_error": "In our tests on 44 magnetic insulators of 3d metals, HSE06 missed the measured gap, mostly an edge of absorption, by 0.7 eV on average, and was usually too wide."}, "notes": ["Whether the gap is direct is judged in the zone of the magnetic cell, which is twice as large as the crystal's primitive cell and folds its bands.", "HSE06 can open a false gap in a magnetic chalcogenide, pnictide or intermetallic compound of V, Cr, Fe, Co or Ni that is really a metal, or make a real gap far too wide: in one of our tests three times the measured one.", "The remaining notes are on the crystal's structure and ground state.", "r²SCAN can choose the wrong magnetic order, or give one to a crystal that really has none."], "values": {"band_gap_eV": 1.12, "gap_type": "direct", "least_direct_gap_eV": 1.12}, "structure": {"cell": {"a": 11.954, "b": 6.509, "c": 13.091, "beta": 114.19}, "sites": [["V", "8f", 0.243, 0.1246, 0.2489], ["Mo", "8f", 0.0899, 0.1494, 0.9933], ["Mo", "8f", 0.0972, 0.4001, 0.4945], ["S", "8f", 0.0155, 0.1283, 0.1338], ["S", "8f", 0.0349, 0.3795, 0.6458], ["S", "8f", 0.2349, 0.1326, 0.8872], ["S", "8f", 0.2461, 0.3793, 0.3937]], "relaxed_in": "r²SCAN", "starting_structure": "a calculated one from the Open Quantum Materials Database"}, "ground_state": {"method": "r²SCAN", "program": "dft", "energy_above_hull_meV_per_atom": 8, "band_gap_eV": 0.31, "magnetic_order": "antiferromagnetic"}, "run_times": {"this_property": ["HSE06 single point with band energies (56 atoms, 9 k-points, bands at 3 k-points, spin-polarised): 4.0 min on 32 vCPUs (Intel Xeon)."]}}